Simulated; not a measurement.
{"formula": "Y3Ga3V2O12", "space_group": "C2/c", "property": "Bader charges", "method": {"name": "r²SCAN+U (U = 1 eV on V), with Bader's analysis of the density", "program": "our DFT code", "known_error": "In our tests on over 100 crystals, our DFT code's and VASP's mean charges of an element differed by 0.01 e in the median, and by about 0.3 e at most, in perchlorates, where our DFT code's match a calculation with all the electrons."}, "notes": ["A Bader charge is not an oxidation state: in a salt it's usually smaller, and in an alloy it also counts how the atoms share the space.", "Our own script averages the atoms' charges, and gives any maximum of the density on a bond between two like atoms of a non-metal or metalloid to those atoms.", "The remaining notes are on the crystal's structure and ground state.", "In our tests on oxides, the gap in r²SCAN with a U missed measured ones by 0.5 eV on average, and was about as often too wide as too narrow.", "r²SCAN+U can choose the wrong magnetic order, or give one to a crystal that really has none.", "With a U, an order of the d orbitals can distort a crystal far more than it really does."], "caution": "The crystal's structure or ground state is in some doubt; see the notes after the results.", "structure": {"cell": {"a": 12.356, "b": 17.44, "c": 10.686, "beta": 125.32}, "sites": [["Y", "4e", 0, 0.1246, 0.25], ["Y", "4e", 0, 0.6249, 0.25], ["Y", "8f", 0.0631, 0.1877, 0.6255], ["Y", "8f", 0.1881, 0.4377, 0.3754], ["Ga", "8f", 0.0615, 0.3126, 0.1239], ["Ga", "8f", 0.1881, 0.0631, 0.8757], ["Ga", "8f", 0.2493, 0.1245, 0.2501], ["V", "4a", 0, 0, 0], ["V", "4b", 0, 0.5, 0], ["V", "4c", 0.25, 0.25, 0], ["V", "4d", 0.25, 0.25, 0.5], ["O", "8f", 0.0056, 0.4108, 0.1236], ["O", "8f", 0.0576, 0.2356, 0.4158], ["O", "8f", 0.0744, 0.1037, 0.0935], ["O", "8f", 0.0806, 0.2926, 0.9688], ["O", "8f", 0.108, 0.0132, 0.4158], ["O", "8f", 0.1308, 0.4522, 0.7057], ["O", "8f", 0.1315, 0.1612, 0.877], ["O", "8f", 0.1382, 0.4575, 0.9686], ["O", "8f", 0.1493, 0.0632, 0.6815], ["O", "8f", 0.176, 0.2979, 0.7942], ["O", "8f", 0.2152, 0.3109, 0.3206], ["O", "8f", 0.2293, 0.1437, 0.4048]], "relaxed_in": "r²SCAN+U (U = 1 eV on V)", "starting_structure": "a guess, made by putting other elements into another crystal's structure, and relaxing or resizing it with learned potentials"}, "values": {"mean_charges_e": {"Y": 2.28, "Ga": 1.9, "V": 1.98, "O": -1.37}, "mean_basin_volumes_Å3": {"Y": 12.0, "Ga": 8.8, "V": 8.0, "O": 13.1}}, "ground_state": {"method": "r²SCAN+U", "program": "our DFT code", "energy_above_hull_meV_per_atom": 0, "magnetic_order": "antiferromagnetic", "kind_of_order_is_decided_in_this_method": false}, "notes_on_the_results": {"notes": ["The remaining notes are on the crystal's structure and ground state.", "The crystal's structure is within 0.1 Å of space group Ia-3d.", "The crystal's relaxation began in space group Ia-3d with 80 atoms in the primitive cell, and didn't keep that symmetry.", "The magnetic order is undecided, since the lowest states are too close to rank with confidence."]}, "run_times": {"this_property": ["Our DFT code, r²SCAN+U single point with Bader charges (80 atoms, 45 k-points, spin-polarised): 9.8 min on 16 vCPUs (Intel Xeon)."]}}